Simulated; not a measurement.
{"formula": "K2NaCu2Cl6", "space_group": "C2/m", "property": "orbital make-up of the electronic states", "method": {"name": "r²SCAN+U+rVV10 (U = 3 eV on Cu), with Löwdin's projections of the states", "program": "our DFT code", "known_error": "In our tests on eleven compounds of Cr to Ni, VASP's U, which acts on other orbitals than our DFT code's, gave the d states 1 to 9 points more of the valence edge, in one made the lowest empty state another band's, and moved the d states' centre up by up to 0.4 eV and the anion's p down by up to 0.6 in the five where those were compared, while another choice of orbitals often changes a share by 10 to 60% of itself."}, "notes": ["Our DFT code projects the states on free atoms' orbitals, made orthogonal by Löwdin's method, and our own script averages over energy, so counts and shares are approximate.", "A shell's centre is the mean energy of the middle 80% of its filled states, over all its element's atoms, and its marks are the means around their 10% and 90% points. Its count includes its share of the bonds, so a formally empty shell has one too.", "Energies are from the Fermi level, and states are counted down to −12 eV, or −17 for K 3p and Cl 3p. A shell may have gaps between its marks, so its centre is a mean and needn't be a level. Weight in a distant band can pull a mark far out, and the centre too.", "The U lowers the filled states of the shell that it acts on and raises the empty ones, so these figures depend on its size.", "Densities of states are of both spins, and are converged to about 5%, except beside narrow peaks and in dips. Those at the Fermi level are averaged over about 0.1 eV, so beside a steep edge they take in its tail.", "The empty d shell of K isn't projected on, though those of Ca, Sr and Ba are. So the other atoms' figures take in part of that weight, and can read up to about a fifth higher than they would beside one of those three.", "The rest of the states lies in shells that aren't named, such as most elements' outer s, or in no orbital, as between the atoms. Most metals' empty p shells aren't projected on, so their neighbours' counts and shares take in part of that weight.", "The remaining notes are on the crystal's structure and ground state.", "r²SCAN+U+rVV10 can choose the wrong magnetic order, or give one to a crystal that really has none."], "caution": "The crystal's structure or ground state is in some doubt; see the notes after the results.", "values": {"filled_shells": {"K 3p": {"electrons_per_atom": 6.0, "centre_eV": -12.66, "lower_mark_eV": -12.7, "upper_mark_eV": -12.6}, "Cu 3d": {"electrons_per_atom": 9.6, "centre_eV": -2.86, "lower_mark_eV": -4.4, "upper_mark_eV": -1.2}, "Cl 3p": {"electrons_per_atom": 5.7, "centre_eV": -2.67, "lower_mark_eV": -4.4, "upper_mark_eV": -1.3}}, "states_at_the_fermi_level_per_eV_per_atom": 0.45, "mean_states_per_eV_per_atom_in_ranges_from_the_fermi_level": {"−1.5 to 0 eV": 0.54, "−0.3 to 0 eV": 0.3, "0 to 0.3 eV": 0.3, "0 to 1.5 eV": 0.061}, "shares_at_the_fermi_level_percent": {"Cu 3d": 58, "Cl 3p": 40, "the rest": 3}, "states_at_the_fermi_level_per_eV_per_atom_of_its_element": {"Cu 3d": 1.42, "Cl 3p": 0.33}}, "structure": {"cell": {"a": 12.481, "b": 6.951, "c": 7.424, "beta": 118.34}, "sites": [["K", "4i", 0.2236, 0, 0.7003], ["Na", "2a", 0, 0, 0], ["Cu", "4i", 0.4459, 0, 0.2808], ["Cl", "4i", 0.248, 0, 0.1363], ["Cl", "8j", 0.0623, 0.2503, 0.3172]], "relaxed_in": "r²SCAN+U+rVV10 (U = 3 eV on Cu)", "starting_structure": "a calculated one from the Alexandria database"}, "ground_state": {"method": "r²SCAN+U+rVV10", "program": "our DFT code", "energy_above_hull_meV_per_atom": 74, "magnetic_order": "ferromagnetic", "kind_of_order_is_decided_in_this_method": false}, "notes_on_the_results": {"notes": ["Within 1.5 eV of the Fermi level the density of states, per eV and atom and averaged over about 0.1 eV, is highest (1.76) at the lower end of that range. Within 1.5 eV of the Fermi level it is lowest (0.000) at the upper end of that range.", "The remaining notes are on the crystal's structure and ground state.", "The magnetic order is undecided, since the lowest states are too close to rank with confidence.", "The electrons with a U may settle in several states, and this is the lowest that a search found in this cell.", "The ground state's Fermi level lies about 0.2 eV above a gap of about 0.5 eV, with 1 electron between them for every 11 atoms, and about 0.3 eV below a gap of about 3.4 eV, with 1 hole between them for every 11 atoms.", "The crystal comes out as a metal with its U, which suits insulators: a U favours moments, and an order of charges or orbitals that would open a gap can be missed."]}, "run_times": {"this_property": ["Our DFT code, r²SCAN+U+rVV10 single point with density of states (11 atoms, 294 k-points, 1,440-point k-mesh for the density of states, spin-polarised): 1.9 min on 16 vCPUs (Intel Xeon)."]}}